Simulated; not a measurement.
{"formula": "Ba2Ag12Al5", "space_group": "R-3m", "property": "orbital make-up of the electronic states", "method": {"name": "r²SCAN, with Löwdin's projections of the states", "program": "our DFT code", "known_error": "In our tests on 61 crystals, our DFT code and VASP agreed within 0.05 eV on a centre and 1 point on a share nine times in ten, but another choice of orbitals often changes a share by 10 to 60% of itself, and typically moves a centre by 0.1 eV, or by 0.3 for an early metal's d and 0.7 for a metal's p."}, "notes": ["Our DFT code projects the states on free atoms' orbitals, made orthogonal by Löwdin's method, and our own script averages over energy, so counts and shares are approximate.", "A shell's centre is the mean energy of the middle 80% of its filled states, over all its element's atoms, and its marks are the means around their 10% and 90% points. Its count includes its share of the bonds, so a formally empty shell has one too.", "Energies are from the Fermi level, and states are counted down to −12 eV, or −17 for Ba 5p and Al 3p. A shell may have gaps between its marks, so its centre is a mean and needn't be a level. Weight in a distant band can pull a mark far out, and the centre too.", "Densities of states are of both spins, and are converged to about 5%, except beside narrow peaks and in dips. Those at the Fermi level are averaged over about 0.1 eV, so beside a steep edge they take in its tail.", "The rest of the states lies in shells that aren't named, such as most elements' outer s, or in no orbital, as between the atoms. Most metals' empty p shells aren't projected on, so their neighbours' counts and shares take in part of that weight.", "The empty d shell of Ba is projected on for the shares, and not for the counts.", "The d shell of Ba is wide enough to take in part of the neighbours' states, so its weight at the Fermi level can be too high.", "These states are calculated without spin–orbit coupling, which would split Ba 5p."], "structure": {"cell": {"a": 9.656, "c": 14.055}, "sites": [["Ba", "6c", 0, 0, 0.3543], ["Ag", "18f", 0.2916, 0, 0], ["Ag", "18h", 0.1537, 0.8463, 0.183], ["Al", "6c", 0, 0, 0.0945], ["Al", "9d", 0.5, 0, 0.5]], "relaxed_in": "r²SCAN", "starting_structure": "a calculated one from the Alexandria database"}, "values": {"filled_shells": {"Ba 5p": {"electrons_per_atom": 6.0, "centre_eV": -13.67, "lower_mark_eV": -13.8, "upper_mark_eV": -13.2}, "Ag 4d": {"electrons_per_atom": 9.8, "centre_eV": -5.12, "lower_mark_eV": -6.2, "upper_mark_eV": -4.0}, "Al 3p": {"electrons_per_atom": 2.7, "centre_eV": -3.26, "lower_mark_eV": -6.9, "upper_mark_eV": -0.5}}, "states_at_the_fermi_level_per_eV_per_atom": 0.36, "mean_states_per_eV_per_atom_in_ranges_from_the_fermi_level": {"−1.5 to 0 eV": 0.35, "−0.3 to 0 eV": 0.32, "0 to 0.3 eV": 0.32, "0 to 1.5 eV": 0.33}, "shares_at_the_fermi_level_percent": {"Al 3p": 28, "Ba 5d": 25, "Ag 4d": 9, "the rest": 38}, "states_at_the_fermi_level_per_eV_per_atom_of_its_element": {"Ba 5d": 0.87, "Ag 4d": 0.053, "Al 3p": 0.39}}, "ground_state": {"method": "r²SCAN", "program": "our DFT code", "energy_above_hull_meV_per_atom": 40, "magnetic_order": "none"}, "notes_on_the_results": {"notes": ["Within 1.5 eV of the Fermi level the density of states, per eV and atom and averaged over about 0.1 eV, is highest (0.45) at −0.55 eV. Within 1.5 eV of the Fermi level it is lowest (0.24) at +1.45 eV."]}, "run_times": {"this_property": ["Our DFT code, r²SCAN single point with density of states, 2 runs (19 atoms, 5×5×5 k-mesh, 9×9×9 k-mesh for the density of states): 44 to 48 s each on 16 vCPUs (Intel Xeon).", "Of these, the runs added for the analysis of the shells (methods run: r²SCAN) used 12 vCPU-minutes.", "Of these, the runs added for the analysis of the Fermi level (methods run: r²SCAN) used 13 vCPU-minutes.", "A calculation may also rest on runs that weren't added for it."]}}